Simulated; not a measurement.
{"formula": "BiMnS2Cl", "space_group": "Pnma", "property": "orbital make-up of the electronic states", "method": {"name": "r²SCAN, with Löwdin's projections of the states", "program": "our DFT code", "known_error": "In our tests on 61 crystals, our DFT code and VASP agreed within 0.05 eV on a centre and 1 point on a share nine times in ten, but another choice of orbitals often changes a share by 10 to 60% of itself, and typically moves a centre by 0.1 eV, or by 0.3 for an early metal's d and 0.7 for a metal's p."}, "notes": ["Our DFT code projects the states on free atoms' orbitals, made orthogonal by Löwdin's method, and our own script averages over energy, so counts and shares are approximate.", "A shell's centre is the mean energy of the middle 80% of its filled states, over all its element's atoms, and its marks are the means around their 10% and 90% points. Its count includes its share of the bonds, so a formally empty shell has one too.", "The shares of the highest filled and the lowest empty state are means over any states that are degenerate with them. Those within 0.3 eV can differ, since a flatter band nearby can outweigh that state.", "The rest of the states lies in shells that aren't named, such as most elements' outer s, or in no orbital, as between the atoms. Most metals' empty p shells aren't projected on, so their neighbours' counts and shares take in part of that weight.", "These states are calculated without spin–orbit coupling, which would split Bi 6p.", "The remaining notes are on the crystal's structure and ground state.", "Without spin–orbit coupling, the gap in r²SCAN of a compound of Pb, Bi or Po can be far wider than the real one, as it is in PbTe and Bi₂Te₃.", "With spin–orbit coupling a gap in r²SCAN is usually too narrow, so it needn't be nearer the real one than the gap without.", "r²SCAN can choose the wrong magnetic order, or give one to a crystal that really has none."], "caution": "The crystal's structure or ground state is in some doubt; see the notes after the results.", "values": {"filled_shells": {"Bi 6s": {"electrons_per_atom": 1.9, "centre_eV": -10.31, "lower_mark_eV": -14.0, "upper_mark_eV": -4.2}, "Bi 6p": {"electrons_per_atom": 2.2, "centre_eV": null, "lower_mark_eV": null, "upper_mark_eV": -1.7}, "Mn 3d": {"electrons_per_atom": 5.3, "centre_eV": -2.54, "lower_mark_eV": -4.1, "upper_mark_eV": -0.7}, "S 3p": {"electrons_per_atom": 4.8, "centre_eV": -2.76, "lower_mark_eV": -5.1, "upper_mark_eV": -0.8}, "Cl 3p": {"electrons_per_atom": 5.6, "centre_eV": -3.27, "lower_mark_eV": -4.7, "upper_mark_eV": -1.6}}, "shares_within_0.3_eV_of_the_valence_band_top_percent": {"S 3p": 49, "Mn 3d": 35, "Cl 3p": 8, "Bi 6p": 2, "Bi 6s": 1, "the rest": 4}, "shares_within_0.3_eV_of_the_conduction_band_bottom_percent": {"Bi 6p": 54, "Mn 3d": 16, "S 3p": 13, "Cl 3p": 2, "Bi 6s": 1, "the rest": 14}, "shares_of_the_highest_filled_state_percent": {"S 3p": 54, "Mn 3d": 31, "Cl 3p": 9, "Bi 6p": 2, "Bi 6s": 1, "the rest": 3}, "shares_of_the_lowest_empty_state_percent": {"Bi 6p": 68, "S 3p": 7, "Mn 3d": 3, "Cl 3p": 2, "Bi 6s": 1, "the rest": 20}}, "structure": {"cell": {"a": 9.417, "b": 3.889, "c": 12.356}, "sites": [["Bi", "4c", 0.1997, 0.25, 0.0316], ["Mn", "4c", 0.4988, 0.25, 0.7589], ["S", "4c", 0.252, 0.25, 0.6782], ["S", "4c", 0.447, 0.25, 0.3835], ["Cl", "4c", 0.0612, 0.25, 0.3858]], "relaxed_in": "r²SCAN", "starting_structure": "a measured one from the Crystallography Open Database"}, "ground_state": {"method": "r²SCAN", "program": "our DFT code", "energy_above_hull_meV_per_atom": 0, "magnetic_order": "antiferromagnetic"}, "notes_on_the_results": {"notes": ["Part of Bi 6p lies far down, among the s bands, which pull its lower mark down to −12.4 eV, and can pull its centre too, which comes out at −4.43 eV, so neither is given as a value.", "Energies are from the valence-band top, and states are counted down to −12 eV, or −17 for Bi 6s, Bi 6p, S 3p and Cl 3p. A shell may have gaps between its marks, so its centre is a mean and needn't be a level. Weight in a distant band can pull a mark far out, and the centre too.", "The remaining notes are on the crystal's structure and ground state.", "The ground state's band edges weren't searched for again with spin–orbit coupling, so its gap with that may be too wide."]}, "run_times": {"this_property": ["Our DFT code, r²SCAN single point with density of states (40 atoms, 36 k-points, 210-point k-mesh for the density of states, spin-polarised): 3.2 min on 16 vCPUs (AMD EPYC)."]}}